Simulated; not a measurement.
{"step": "Si3H8* → SiH3SiH2* + SiH3*", "covered_by": "PF3*, 2 in the cell, or 1.7 a nm²", "face": "NiSi₂(111)", "about": "Part of a network of reactions for the thermal atomic layer deposition of NiSi2 on itself. The slab was cut from the crystal at rev-vdW-DF2's lattice (a = 5.437 Å), and is 10.9 Å thick, with its lowest 50% of atoms held and Si outermost. In rev-vdW-DF2 it had the lowest surface energy of 18 endings of 9 low-index faces that aren't polar, each in its smallest cell, at chemical potentials midway between those of the film's equilibria with its two neighbouring solids. In rev-vdW-DF2's tests of this slab with Cl, CO and an adatom, a finer k-mesh than the energies' moved an energy of adsorption by up to 0.02 eV (2.5%), a wider cell (where the site was the same) by 0.009 eV (1.1%), and more held layers by 0.01 eV (1.2%), where the percentages are of those energies' mean size.", "method": "Plane-wave PAW DFT in our DFT code. rev-vdW-DF2 made the structures and vibrations, from starts that learned potentials proposed, and r²SCAN+rVV10, optB88-vdW and RPBE are single points on those structures. optB88-vdW is close kin to rev-vdW-DF2, so their agreement shows little. RPBE has no dispersion, so it binds large fragments too weakly, to the slab and to each other. A star marks what is adsorbed. Energies are electronic, with no zero-point energy unless they say so. PET-MAD ran with D3 dispersion. The slab is Ni36Si72, with its lowest 54 atoms held, in a cell of 1.15 nm² by 30 Å, with a dipole correction. Its k-mesh is 2×2 shifted for structures and 3×3 shifted for energies, which are extrapolated from a Gaussian smearing of 0.2 eV. Each energy had a search for lower electronic states. rev-vdW-DF2's also tested for a magnet, and the other methods have spin only where it found one. In a bond or a structure the slab's atoms are marked (s) and the layer's (l), and z is from the slab's highest atom under the layer alone. Atoms count as bonded within 1.22 times the sum of their covalent radii plus 0.1 Å, and hollows of different stacking aren't told apart. Wavenumbers are with the slab held still, so by the reduced mass the stretch of a bond to one of its atoms is too low, by up to about half where that atom is much the lighter. The layer is held still too, so the stretch of a heavy atom's bond to one of its light atoms can be several times too low. The layer's copies are spectators, and whatever the equation names is added to them. Every structure has that same count, which stay whole on the slab but are arranged anew, and its energy is taken against the layer alone, as its own search arranged it, which needn't be the lowest way. What is added can squeeze the spectators into the rest of a small cell, which can cost more than on a wide face at this coverage. Only a metal atom that is added, bare or in a complex, may bond to spectators, and not if one of its ligands is their like. Any other bond to one counts as another species, and so as another step. Whether such a layer would form, or last at a process's temperature, isn't tested here. Each reactant and product is at its lowest found, in a cell of its own with the whole layer. But Si3H8* was sought by landing the free molecule, so a lower form may lie behind a barrier. A path may pass through such a form, and the values still count from the given one.", "the_layer_alone_in_rev-vdW-DF2": {"copies_by_their_bonds": {"P to 1 Si": 2}}, "search": "The learned potential PET-MAD began 18 scans and 40 guesses with the bonds half made, tried tops in 112 further arrangements of the spectators, and refined the lowest. DFT tried 4 of its lowest paths, and a lower one may exist. Moves between sites, of the spectators too, are taken to be faster than the step.", "known_errors": ["Against 15 barriers of small molecules on Ru, Rh, Ir and NiAl, derived from measurements (three are those of functionals that match molecular beams, one of them RPBE), the mean absolute error was 0.41 eV (46% of the mean size) in rev-vdW-DF2, 0.50 (55%) in r²SCAN+rVV10, 0.35 (39%) in optB88-vdW and 0.16 (18%) in RPBE. On average rev-vdW-DF2 put the 7 from the gas 0.56 eV (77%) too low, the 5 splittings on the surface 0.29 eV (31%) too low and the 3 recombinations 0.28 eV (22%) too high. In rev-vdW-DF2, 29 differences between them of over 0.2 eV (0.87 on average) were 58% off, and 86% had the right sign. So rev-vdW-DF2 missed our pass mark (0.2 eV and 25%, with differences under 50% off and 85% right in sign). RPBE met it. Trends between faces are barely tested. No measured case had a halogen, a precursor or a large ligand, or was on Mo or a silicide.", "That check is of clean faces. Among spectators only two values were checked, water's binding among O on Ru and CO's barrier to burning among O on Rh (with 0.44 of a layer, against the measured 0.5), and the mean absolute error was 0.18 eV (20% of the mean size) in rev-vdW-DF2, 0.33 (37%) in r²SCAN+rVV10, 0.18 (21%) in optB88-vdW and 0.27 (30%) in RPBE. These are too few for a pass.", "A lower arrangement may exist. A fragment that is no step's reactant has seldom had such a start.", "Of 161 random states and tops on covered faces, a search twice as long from another seed found one lower by over 0.1 eV for 29 (18%), by 1.12 eV at most, and only a higher one for 25. It found one for 1 of the 2 that had none.", "In 14 random cases with no spin in the narrower cells, VASP's r²SCAN+rVV10 gave the saddles' heights over their two ends within 0.008 eV of this program's on average (1.0% of their mean size), and 0.04 eV at worst."], "outcome": "On the lowest proposed path DFT couldn't converge this step's saddle, so the barrier is only an estimate, which may be too high or too low. The top is no stationary point: DFT relaxed it with its reacting coordinates held where PET-MAD's path was highest, and with springs on any other bond within the adsorbate that was about to part. Its distances from the slab were held too, as a first relaxation slid away from that point or was otherwise unsound. ", "top_above_the_reactants_eV": {"clean": {"rev-vdW-DF2": 0.84, "r²SCAN+rVV10": 0.87, "optB88-vdW": 0.94, "RPBE": 1.05}}, "top_above_the_free_molecule_eV": {"clean": {"rev-vdW-DF2": 0.3, "r²SCAN+rVV10": 0.36, "optB88-vdW": 0.3, "RPBE": 1.35}}, "top_above_the_products_eV": {"clean": {"rev-vdW-DF2": 1.83, "r²SCAN+rVV10": 2.09, "optB88-vdW": 1.91, "RPBE": 1.98}}, "reaction_energy_eV": {"covered": {"rev-vdW-DF2": -1.11, "r²SCAN+rVV10": -1.28, "optB88-vdW": -1.1, "RPBE": -1.12, "range": "0.18 eV, 16% of their mean size (0.18 eV without RPBE)", "signs": "agree"}, "clean": {"rev-vdW-DF2": -1.0, "r²SCAN+rVV10": -1.22, "optB88-vdW": -0.97, "RPBE": -0.93}}, "in_rev-vdW-DF2": {"apart": {"Si3H8*": "it lies clear of the slab", "SiH3SiH2*": "Si to 1 Si", "SiH3*": "Si to 1 Si"}, "at_the_top": {"bonds_to_the_slab_Å": {"Si1–Si(s)": [2.65], "Si5–Si(s)": [2.63]}, "own_bonds_Å": {"Si1–H2": 1.52, "Si1–H3": 1.49, "Si1–H4": 1.49, "Si1–Si5": 2.52, "Si5–H6": 1.5, "Si5–H7": 1.51, "Si5–Si8": 2.35, "Si8–H9": 1.49, "Si8–H10": 1.49, "Si8–H11": 1.5}, "bader_charge_e": 0.06, "bader_charges_e": {"Si1": 1.91, "Si5": 1.21, "Si8": 1.99}, "work_function_eV": {"the_layer_alone": 4.33, "with_it": 4.26}, "wavenumbers_cm-1": "169i 25 54 62 91 114 133 158 256 287 369 408 420 449 475 495 596 646 744 817 842 853 906 911 925 1943 2001 2088 2093 2135 2138 2152 2154", "to_the_nearest_spectators_Å": ["H11–F(l) 3.09", "Si8–F(l) 3.46"], "structure_Å": "Si1 0.00 0.00 2.43; H2 -0.29 -0.08 3.92; H3 -0.17 1.44 2.07; H4 1.37 -0.58 2.27; Si5 -2.02 -1.51 2.36; H6 -1.29 -2.57 3.14; H7 -2.98 -2.23 1.45; Si8 -3.24 -0.04 3.73; H9 -3.00 1.38 3.31; H10 -2.81 -0.19 5.15; H11 -4.70 -0.34 3.63; Si(s) -0.92 -0.78 0.08; F(l) -6.57 -2.71 2.96; F(l) -5.77 2.25 3.12"}}, "notes": ["In RPBE the reactant lies above the free molecule at this structure, so barriers and rates from that state mean little there."], "doubts": ["The barrier to getting through the layer from the gas has no estimate here, and may be what limits this step.", "Some of these results are doubtful; see the notes after them."], "notes_on_the_results": {"doubts": ["In rev-vdW-DF2 1 of 5 starts of SiH3SiH2* didn't stay as they were. The lowest of those became SiH2SiH2* + H*, 0.67 eV below the given state, which may be short-lived.", "In rev-vdW-DF2 2 of 4 starts of SiH3* didn't stay as they were. The lowest of those bonded to a spectator, or changed or pushed off one, 0.38 eV below the given state, which may be short-lived."]}, "run_times": ["a search for a fragment's layers with the learned potential PET-MAD (144 atoms): 3,262 s on 16 vCPUs (AMD EPYC).", "anneals by molecular dynamics, and relaxations with a learned potential, and not DFT (116 atoms): 118 s on one shared H100.", "relaxations with a learned potential, and not DFT (116 atoms): 2 s on one shared H100.", "rev-vdW-DF2 relaxation of a slab in our DFT code, 5 runs (116 atoms): 98 to 170 s each on 16 vCPUs (AMD EPYC, Intel Xeon).", "rev-vdW-DF2 single point on a slab in our DFT code, with a search for lower electronic states, 4 runs (116 to 127 atoms): 29 to 1,014 s each on 16 vCPUs (AMD EPYC, Intel Xeon).", "a search for a fragment's poses with the learned potential PET-MAD (119 atoms): 942 s on 16 vCPUs (AMD EPYC).", "a search for a step's saddles with the learned potential PET-MAD, 2 runs (119 to 127 atoms): 3,872 to 4,927 s each on 16 vCPUs (AMD EPYC, Intel Xeon).", "a search for a fragment's poses among spectators with the learned potential PET-MAD (127 atoms): 771 s on 16 vCPUs (Intel Xeon).", "rev-vdW-DF2 search for a saddle and its ends in our DFT code, with the learned potential PET-MAD choosing the steps, 2 runs (127 atoms): 3,703 to 3,840 s each on 16 vCPUs (Intel Xeon).", "r²SCAN+rVV10 single point on a slab in our DFT code, with a search for lower electronic states, 2 runs (116 to 127 atoms): 179 to 838 s each on 16 vCPUs (AMD EPYC, Intel Xeon).", "optB88-vdW single point on a slab in our DFT code, with a search for lower electronic states, 2 runs (116 to 127 atoms): 77 to 109 s each on 16 vCPUs (Intel Xeon).", "RPBE single point on a slab in our DFT code, with a search for lower electronic states, 2 runs (116 to 127 atoms): 116 to 155 s each on 16 vCPUs (Intel Xeon).", "rev-vdW-DF2 relaxation of a held top in our DFT code, with the learned potential PET-MAD choosing the steps, 2 runs (127 atoms): 104 to 131 s each on 16 vCPUs (AMD EPYC, Intel Xeon).", "rev-vdW-DF2 force constants of an adsorbate by finite differences in our DFT code, 2 runs (127 atoms): 469 to 795 s each on 16 vCPUs (AMD EPYC, Intel Xeon)."]}